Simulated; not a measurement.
{"formula": "CaZrTi2O7", "space_group": "C2/c", "property": "spin–orbit splittings at the band edges", "method": {"name": "r²SCAN with spin–orbit coupling", "program": "dft", "known_error": "In our tests on 11 semiconductors with no atom heavier than tellurium, r²SCAN's split-off energies were typically 5% under the measured ones (in Carrier and Wei, arXiv:cond-mat/0403409), while its gaps are usually too narrow, and its spin splittings have had only one test against measurement (Sakano et al., arXiv:1205.3005)."}, "notes": ["The bands, and so the gap, were made self-consistent with spin–orbit coupling, with no atom moved.", "The crystal has an inversion, which with time reversal keeps every level twofold, so no band's spins are split.", "Coordinates of k are in the reciprocal axes of the conventional cell.", "The remaining notes are on the crystal's structure and ground state.", "In a wide-gap oxide of Ti, V, Nb, Ta, Mo or W, the gap in r²SCAN is typically 0 to 15% below the measured edge of absorption, by our tests."], "caution": "The crystal's structure or ground state is in some doubt; see the notes after the results.", "structure": {"cell": {"a": 12.428, "b": 7.298, "c": 11.396, "beta": 100.54}, "sites": [["Ca", "8f", 0.1281, 0.1255, 0.0081], ["Zr", "8f", 0.1239, 0.3786, 0.4756], ["Ti", "4e", 0, 0.0367, 0.25], ["Ti", "4e", 0, 0.622, 0.25], ["Ti", "8f", 0.2458, 0.3625, 0.2453], ["O", "8f", 0.0023, 0.3784, 0.5816], ["O", "8f", 0.0288, 0.1359, 0.3983], ["O", "8f", 0.1007, 0.1617, 0.7796], ["O", "8f", 0.1142, 0.4512, 0.2922], ["O", "8f", 0.1928, 0.1314, 0.2199], ["O", "8f", 0.2075, 0.4151, 0.0715], ["O", "8f", 0.209, 0.1706, 0.5823]], "relaxed_in": "r²SCAN", "starting_structure": "a calculated one from the Open Quantum Materials Database"}, "values": {"r²SCAN_gap_without_the_coupling_eV": 3.4, "r²SCAN_gap_with_the_coupling_eV": 3.4, "valence_top_at": "zone-boundary point k = (1, 0, 0)", "conduction_bottom_at": "near k = (1, 0.28, 0)", "valence_spin_splitting_meV": 0, "valence_spin_splitting_coefficient_α_eV_Å": 0, "conduction_spin_splitting_meV": 0, "conduction_spin_splitting_coefficient_α_eV_Å": 0}, "ground_state": {"method": "r²SCAN", "program": "dft", "energy_above_hull_meV_per_atom": 7, "magnetic_order": "none"}, "notes_on_the_results": {"notes": ["Without the coupling, neither edge is a threefold level that lies clear of the other bands, so no split-off energy is given.", "The remaining notes are on the crystal's structure and ground state.", "The crystal lies 7 meV per atom above another structure of this formula, one from the Materials Project in space group P-1."]}, "run_times": {"this_property": ["r²SCAN+SOC single point with band energies (44 atoms, 24 k-points, with a search for the band edges over many further k-points): 53 s on 16 vCPUs (AMD EPYC)."]}}